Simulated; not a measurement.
{"formula": "Ca3Fe5Sn3O16", "space_group": "Pm", "property": "magnetic ground state among collinear orders", "method": {"name": "r²SCAN+U (U = 2.5 eV on Fe)", "program": "dft", "known_error": "On oxides and halides with a U in our tests, it told rightly whether a magnet has a net moment or is an antiferromagnet in 158 of 184, missed measured ordered moments by 0.3 μB on average, and gave an order to 10 of 11 that really have none. Its competing phases and elements may have used any of our builds. Put on one zero, their energies agreed within 0.13 meV per atom in nine of ten, but about one magnetic run in fifty ended in another state."}, "notes": ["The moments are spins alone, and a site's is that within a sphere whose radius is about 0.4 of its atom's shortest bond.", "A label such as Fe1 counts that element's sites, in the structure's order.", "The values with spin–orbit coupling rest on a further run, with no atom moved and the spins started along c. All the others leave it out."], "caution": "Some of these results are doubtful; see the notes after them.", "values": {"magnetic_order": "antiferromagnetic", "kind_of_order_is_decided_in_this_method": false, "net_moment_μB_per_formula_unit": 0.0, "site_moments_μB": {"Fe1": [3.72, -3.72], "Fe2": [4.02, -4.02], "Fe3": [3.74, -3.74], "Fe4": [4.01, -4.01], "Fe5": [3.97, -3.97], "O1": [0.08, -0.08], "O2": [0.29, -0.29], "O3": [0.13, -0.13], "O4": [0.06, -0.06], "O5": [0.07, -0.07], "O6": [0.11, -0.11], "O7": [0.05, -0.05], "O8": [0.05, -0.05], "O9": [0.12, -0.12], "O10": [0.19, -0.19], "O11": [0.29, -0.29], "O12": [0.11, -0.11], "O13": [0.11, -0.11], "O14": [0.2, -0.2], "O15": [0.17, -0.17]}, "with_spin_orbit": {"sizes_of_spin_moments_μB": {"Fe": {"from": 3.73, "to": 4.02}, "O": {"from": 0.0, "to": 0.29}}}, "without_it_on_the_same_k_points": {"sizes_of_spin_moments_μB": {"Fe": {"from": 3.73, "to": 4.02}, "O": {"from": 0.0, "to": 0.29}}}, "list_of_orders": [{"order": "the ground state's order (spins opposed in none of the Fe1–Fe1 pairs at 3.10 Å, all of the Fe3–Fe5 pairs at 3.57 Å, all of the Fe1–Fe4 pairs at 5.16 Å, none of the Fe2–Fe3 pairs at 5.21 Å, all at 5.25 Å and all of the Fe3–Fe4 pairs at 5.51 Å)", "energy_meV_per_magnetic_atom": -35}, {"order": "spins opposed in none of the Fe1–Fe1 pairs at 3.10 Å, all of the Fe3–Fe5 pairs at 3.57 Å, all of the Fe1–Fe4 pairs at 5.16 Å, all of the Fe2–Fe3 pairs at 5.21 Å, all at 5.25 Å and none of the Fe3–Fe4 pairs at 5.51 Å", "energy_meV_per_magnetic_atom": -35}, {"order": "spins opposed in none of the Fe1–Fe1 pairs at 3.10 Å, all of the Fe3–Fe5 pairs at 3.57 Å, all of the Fe1–Fe4 pairs at 5.16 Å, all of the Fe2–Fe3 pairs at 5.21 Å, all at 5.25 Å and all of the Fe3–Fe4 pairs at 5.51 Å", "energy_meV_per_magnetic_atom": -35}, {"order": "parallel spins", "energy_meV_per_magnetic_atom": 0}, {"order": "spins opposed in all of the Fe1–Fe1 pairs at 3.10 Å, half of the Fe3–Fe5 pairs at 3.57 Å, none of the Fe1–Fe4 pairs at 5.16 Å, all of the Fe2–Fe3 pairs at 5.21 Å, all at 5.25 Å and none of the Fe3–Fe4 pairs at 5.51 Å", "energy_meV_per_magnetic_atom": 27}]}, "structure": {"cell": {"a": 9.322, "b": 3.101, "c": 10.839, "beta": 90.24}, "sites": [["Ca", "1a", 0, 0, 0], ["Ca", "1a", 0.4942, 0, 0.1975], ["Ca", "1b", 0.0121, 0.5, 0.4934], ["Fe", "1a", 0.3181, 0, 0.9648], ["Fe", "1a", 0.3255, 0, 0.4462], ["Fe", "1a", 0.8228, 0, 0.2282], ["Fe", "1a", 0.8323, 0, 0.7357], ["Fe", "1b", 0.1669, 0.5, 0.2353], ["Sn", "1b", 0.2042, 0.5, 0.7335], ["Sn", "1b", 0.6625, 0.5, 0.9401], ["Sn", "1b", 0.6783, 0.5, 0.4594], ["O", "1a", 0.0507, 0, 0.6824], ["O", "1a", 0.1278, 0, 0.3653], ["O", "1a", 0.2292, 0, 0.1297], ["O", "1a", 0.3337, 0, 0.7789], ["O", "1a", 0.5411, 0, 0.4853], ["O", "1a", 0.6398, 0, 0.8194], ["O", "1a", 0.7281, 0, 0.0577], ["O", "1a", 0.8325, 0, 0.4187], ["O", "1b", 0.1648, 0.5, 0.9205], ["O", "1b", 0.2613, 0.5, 0.5519], ["O", "1b", 0.3646, 0.5, 0.3216], ["O", "1b", 0.4632, 0.5, 0.019], ["O", "1b", 0.6674, 0.5, 0.27], ["O", "1b", 0.7923, 0.5, 0.6231], ["O", "1b", 0.872, 0.5, 0.8644], ["O", "1b", 0.9641, 0.5, 0.1738]], "relaxed_in": "r²SCAN+U (U = 2.5 eV on Fe)", "starting_structure": "a calculated one from the Materials Project"}, "ground_state": {"method": "r²SCAN+U", "program": "dft", "energy_above_hull_meV_per_atom": 65}, "notes_on_the_results": {"notes": ["By their coarse meshes of k-points, the list's energies can be several meV off.", "The magnetic order is undecided, since the lowest states are too close to rank with confidence. One of them has a net moment of 6.0 μB per formula unit, and the values are for another. Spins are parallel out to 3.13 Å, and opposed in all of the Fe3–Fe5 pairs at 3.56 Å and in all of the Fe1–Fe5 pairs at 3.61 Å. The spins form (102) layers 1.8 to 2.9 Å apart, two up and two down.", "This is the lowest state found from 43 collinear starts. The list's distances and energies, per Fe, are from rougher runs with fewer k-points, on the structure relaxed from parallel spins. With the two compared states relaxed and with the full k-points, this state lies 36 meV per Fe below parallel spins. The list leaves out further states, from −34 up.", "The electrons with a U may settle in several states, and this is the lowest that a search found in this cell.", "The ground state's Fermi level lies about 0.7 eV above a gap of about 1.1 eV, with 2 electrons between them for every 54 atoms.", "The crystal comes out as a metal with its U, which suits insulators: a U favours moments, and an order of charges or orbitals that would open a gap can be missed."]}}